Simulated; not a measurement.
{"formula": "MgAu2Al", "space_group": "P6_3/mmc", "property": "optical response and colour of a metal", "method": {"name": "r²SCAN", "program": "dft", "known_error": "In our tests on 21 metals, its reflectance near 633 nm missed the measured one by 4 percentage points in the median, but by 19 to 28 in copper, TiN and AuAl₂, and in an earlier test by 38 in VN."}, "notes": ["The spectrum is that of independent particles, without local fields or spin–orbit coupling. The free electrons' damping isn't calculated, but taken as 0.1 eV. The transitions between bands are smeared by 0.1 eV, and their lifetimes, which would smooth peaks and dips, are left out.", "A reflectance is a flat surface's at normal incidence, and the colour is that of its mirror reflection in daylight. They and ε are means over polarisations. The film is free-standing and has that mean ε, and the sunlight is AM1.5G. The sphere is far smaller than the wavelength, and a value for a range is a mean over photon energy.", "r²SCAN puts the filled d bands of Au too high, so any transitions from them begin too low, in a true metal by some tenths of an eV.", "The lowest plasmon is taken as the first energy at which ε₁ rises through zero with an ε₂ under 2, or under 5 if that zero is sharp. The strongest peak of energy loss can lie far higher. Over 8 eV ε₁ often grazes zero, so the plasmon can be many eV wide, and another zero could have counted. Its energy hasn't been tested against measurement."], "caution": "The crystal's structure or ground state is in some doubt; see the notes after the results.", "structure": {"cell": {"a": 4.372, "c": 8.63}, "sites": [["Mg", "2c", "1/3", "2/3", 0.25], ["Au", "4f", "1/3", "2/3", 0.5869], ["Al", "2a", 0, 0, 0]], "relaxed_in": "r²SCAN", "starting_structure": "a guess, made by putting other elements into another crystal's structure, and relaxing or resizing it with learned potentials"}, "values": {"unscreened_plasma_energy_of_free_electrons_eV": 6.6, "least_unscreened_plasma_energy_over_polarisations_eV": 5.19, "polarisation_of_plasmon_and_onset": "across c", "lowest_plasmon_eV": 12.27, "interband_onset_eV": null, "reflectance_percent": {"450 nm": 67, "550 nm": 65, "633 nm": 63, "650 nm": 63}, "permittivity_at_633_nm": {"ε1": -3.0, "ε2": 21}, "interband_ε2": {"0.5 eV": 39, "0.75 eV": 19, "1 eV": 8.4, "1.25 eV": 8.7, "1.5 eV": 19, "2 eV": 21, "3 eV": 7.5, "5 eV": 4.0}, "plasmonic_quality_−ε1/ε2_at_633_nm": 0.14, "colour_CIELAB": {"L*": 84, "a*": -2, "b*": -1, "C*": 2}, "sunlight_absorbed_by_an_opaque_piece_percent": 33, "daylight_through_a_10_nm_film_percent": 19, "width_of_hyperbolic_range_eV": 0.0, "absorption_of_a_small_sphere_in_water_um2_per_um3": {"400 to 700 nm": 18, "700 to 1350 nm": 5.7}, "mean_interband_ε2_from_800_to_2500_nm": 16}, "ground_state": {"method": "r²SCAN", "program": "dft", "energy_above_hull_meV_per_atom": 0, "magnetic_order": "none"}, "notes_on_the_results": {"notes": ["The free electrons' plasma energy is 6.60 eV (7.2 across c and 5.2 along c). The plasmon is given for light polarised across c, where the crystal conducts best. That polarisation's ε₁ first rises through zero at 8.48 eV, but with an ε₂ of 2.5 that is too damped to count as a plasmon. With such a loss a zero counts only if its width is under a fifth of its energy, and this one's width is more than that energy. The lowest zero that is sharp, or has little loss, is the plasmon at 12.27 eV.", "Up to 8 eV, the mean ε₂ of the transitions between bands has local peaks of 24 at 1.7 eV and 10 at 3.6 eV. For light polarised across c, the ε₂ of the transitions between bands is already over 1 at 0.3 eV, the lowest energy that is looked at, so no onset is given. A clear window, in which it stays under 1 just above the plasmon, is looked for only where the plasmon lies under 5 eV.", "At 633 nm, by axis, ε is −12 + 19i across c and 15 + 27i along c. Depending on the polarisation, it reflects 68% across c and 54% along c, a contrast of 14 points.", "Between 0.5 and 5 eV, a small sphere of it in water absorbs with its most prominent peak at 3.10 eV, where its cross-section for each volume is 46 μm² per μm³ and ε is −3.3 + 6.0i for the polarisation that absorbs most. By 5 eV that cross-section has risen further, to 128. The sphere's plasmon needs ε₁ near −3.5 and a small ε₂.", "From 1.20 eV to 2.25 eV, ε₁ is negative for one polarisation and positive for another, and that is the widest of several such stretches. But to count as hyperbolic it has to be larger in size than ε₂ in both, and no such range is 0.05 eV wide. Within that stretch it comes nearest at 1.30 eV, where ε is −12 + 14i across c and 5.9 + 7.8i along c.", "The remaining notes are on the crystal's structure and ground state.", "Learned potentials relaxed some other structures of this formula and put them higher, and DFT didn't calculate them, so one may still be lower."]}, "run_times": {"this_property": ["r²SCAN single point with independent-particle optics (8 atoms, 500 k-points, 43 empty bands): 18 min on 4 vCPUs (AMD EPYC)."]}}